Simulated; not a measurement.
{"material": "amorphous SiO₂/largely crystalline HfO₂ with an oxide layer of 75% Rb and 25% Ga", "family": "dipole layers between amorphous silica and largely crystalline hafnia", "design": {"dopant": "Ga", "codopant": "Rb", "share": 75}, "added_cations_1e14_per_cm2": {"Ga": 1.81, "Rb": 5.44}, "method": "Learned potentials made this structure. NEP89 quenched the two films, and PET-MAD relaxed them, and then, with every mass set to 25 u, melted the middle of the stack at 5000 K, held it at 3200 K for 4.5 ps, cooled it to 1400 K in 9 ps and then to 100 K, and relaxed it. r²SCAN at 500 eV (PAW, Γ point, dipole correction) then relaxed it for up to 12 steps, towards 0.12 eV/Å. Atoms tagged 0 stayed where the potentials put them, and those tagged 2 moved as one body. The undoped stacks' and crystalline oxides' values were calculated beforehand in the DFT code, with the same PAW files. A threshold shift is the vacuum step of a blank, which is the same stack with a layer of HfO₂, less this stack's.", "check_against_measurements": "This method missed its check: for six elements, differences between mean shifts were 0.32 V off, where 0.25 was allowed and predicting no change gives 0.44. That supports a large change's direction, and not its size. The other quantities are unchecked. No measured shift was compared for Ga. No measured shift was compared for Rb.", "limits": "There is no silicon channel, gate metal or fixed charge, and the layer was put at the interface by hand. The potentials have no explicit long-range electrostatics. PET-MAD's energies favour large dipoles more than r²SCAN's do, so it probably exaggerates differences between layers. The slab's free faces can set its gap. The melt's height is fixed by an assumed volume for each oxide, which the added thickness mostly repeats.", "note": "This is one small glass. Its step scatters from glass to glass by 0.6 to 1.2 V, depending on the layer, so only the mean of many is a prediction. A state's shares are as the DFT code divides it among the atoms, and another division would give other shares.", "zero_of_the_shifts": "The blank only adds HfO₂ to HfO₂, which should shift nothing, yet its vacuum step lies 0.26 ± 0.05 V from that of the stack with no layer, for an unknown cause. So the zero of these shifts is unsure by about that much, and those from the blank were mostly more negative than the measured ones.", "threshold_shift_of_all_cells_V": {"mean": -1.394, "standard_error": 0.114, "cells": 125, "mean_from_the_stack_with_no_layer": -1.127}, "r2SCAN": {"vacuum_step_hafnia_less_silica_eV": 0.639, "slab_gap_eV": 3.236, "highest_filled_state_shares": {"Si": 0.0, "O": 0.93, "Hf": 0.05, "Rb": 0.02, "Ga": 0.01}, "lowest_empty_state_shares": {"Si": 0.24, "O": 0.69, "Hf": 0.0, "Rb": 0.06, "Ga": 0.0}, "threshold_shift_V": -2.24, "largest_force_left_eV_per_angstrom": 0.062, "dopants": {"Ga": {"effective_coordination_number": 4.28, "oxygen_bond_angstrom": 1.887, "share_of_its_oxygens_on_Si": 0.0, "share_of_its_oxygens_on_Hf": 1.0}, "Rb": {"effective_coordination_number": 4.66, "oxygen_bond_angstrom": 2.879, "share_of_its_oxygens_on_Si": 0.38, "share_of_its_oxygens_on_Hf": 0.67}}, "Si_O_Si_bridges": 48, "oxygens_on_one_Si": 1, "O_O_bonds": 0}, "structure_from_the_learned_potentials": {"cell_angstrom": [10.5, 10.5, 29.0], "elements": "Si Si Si Si O Si O O O O O O O O Si O Si O O O O Si Si O Si O Si Si O Si O Si O O Si O O Si Si O Si O O O Si O Si O O O O O O O O Si O O O Si O O O O O O Si O O O Si O O O O Hf Hf Hf O O Hf O Hf O Hf O O Hf O O Hf Hf O O Hf Hf O O Hf Hf O O O O Hf O O Hf O Hf O O Hf O O O O O O O Hf O O O O Hf Hf O O O O O Hf Hf O O O O O O O O Hf Hf Rb O O Rb Rb O O Rb Ga Ga O Rb O Rb", "tags": "10110101010010101001100110010000001010010001110011011111001011010101111012222222211112211112212111111122111221212121221211121121221112221212222211111111111111", "positions_angstrom": [[5.206, 9.974, 11.593], [0.029, 0.477, 6.12], [3.937, 1.963, 11.431], [1.417, 1.085, 9.791], [0.359, 4.674, 5.48], [9.36, 2.527, 10.899], [9.82, 3.483, 7.502], [6.823, 9.75, 11.812], [0.684, 6.24, 7.69], [4.211, 8.77, 12.088], [0.181, 1.954, 5.468], [3.672, 9.9, 7.772], [10.272, 7.59, 9.903], [10.15, 7.222, 5.491], [4.484, 3.895, 9.42], [7.643, 7.976, 5.569], [10.314, 6.187, 9.042], [6.54, 6.491, 7.367], [8.519, 3.264, 5.2], [4.997, 10.229, 10.009], [1.38, 8.426, 11.992], [5.299, 6.483, 8.379], [2.772, 0.63, 7.17], [2.253, 5.601, 17.99], [8.296, 10.131, 11.204], [7.267, 3.893, 7.422], [9.726, 9.904, 8.64], [3.128, 4.836, 11.915], [4.418, 3.445, 7.871], [9.18, 8.419, 5.996], [9.658, 9.838, 5.32], [4.358, 3.107, 6.3], [4.987, 6.878, 5.289], [2.139, 1.494, 8.398], [0.189, 5.0, 11.709], [1.559, 10.446, 6.328], [4.434, 6.404, 17.991], [0.732, 6.16, 6.06], [6.57, 6.749, 5.779], [5.234, 7.948, 9.02], [3.713, 6.039, 5.951], [9.44, 8.628, 7.615], [3.912, 6.239, 7.555], [4.963, 2.58, 10.283], [4.172, 9.172, 9.104], [2.95, 6.468, 11.372], [8.556, 4.02, 8.377], [9.779, 0.637, 7.564], [4.785, 0.86, 12.322], [10.031, 6.446, 12.209], [2.232, 6.563, 5.558], [0.298, 2.144, 10.285], [5.485, 5.238, 9.433], [9.307, 9.046, 11.904], [8.388, 3.148, 9.741], [10.416, 7.911, 11.514], [7.074, 5.351, 5.129], [8.817, 5.601, 8.7], [9.603, 3.775, 11.949], [9.993, 3.36, 5.891], [0.422, 5.122, 10.108], [2.629, 1.092, 10.871], [3.708, 4.437, 5.603], [0.567, 10.179, 9.56], [3.584, 1.677, 6.212], [1.539, 4.69, 12.489], [7.146, 3.866, 5.797], [3.197, 4.358, 10.263], [2.869, 8.63, 9.878], [8.421, 9.982, 9.605], [2.879, 8.032, 11.396], [5.812, 2.971, 5.567], [0.78, 0.575, 20.158], [0.736, 6.605, 23.818], [7.739, 6.605, 23.811], [4.239, 10.486, 22.341], [5.988, 2.651, 23.441], [7.738, 10.488, 22.342], [5.988, 4.121, 22.049], [9.49, 6.65, 21.856], [9.487, 2.65, 23.448], [9.314, 8.25, 19.111], [7.928, 9.234, 18.075], [4.088, 3.831, 16.226], [3.996, 9.346, 18.466], [5.989, 6.649, 21.856], [9.489, 4.122, 22.057], [3.993, 4.305, 18.156], [10.1, 1.18, 15.141], [9.907, 2.93, 18.848], [9.641, 2.152, 16.673], [7.739, 5.236, 22.338], [7.734, 3.798, 23.869], [9.208, 0.509, 17.907], [0.738, 5.238, 22.344], [0.67, 4.481, 18.265], [2.196, 3.256, 18.932], [4.604, 2.486, 19.04], [5.139, 4.703, 14.721], [2.611, 1.45, 19.62], [3.435, 3.118, 12.392], [7.78, 5.623, 20.203], [2.485, 1.402, 21.859], [2.487, 9.374, 22.057], [9.392, 1.226, 19.78], [7.96, 3.173, 16.789], [6.039, 10.398, 18.257], [0.736, 10.488, 22.344], [5.99, 1.398, 21.858], [7.918, 4.09, 18.567], [2.484, 6.652, 21.86], [7.587, 2.523, 19.761], [4.238, 5.237, 22.34], [4.137, 5.285, 20.22], [4.24, 6.603, 23.814], [6.029, 6.342, 15.372], [9.487, 9.373, 22.052], [4.239, 3.796, 23.867], [4.204, 0.199, 20.244], [5.989, 9.37, 22.052], [6.006, 1.235, 19.731], [7.78, 0.022, 20.243], [0.707, 5.762, 20.137], [0.738, 1.356, 23.819], [0.418, 3.698, 16.47], [5.829, 6.45, 19.647], [2.488, 2.65, 23.444], [2.845, 0.445, 17.964], [7.737, 9.047, 23.869], [0.735, 9.048, 23.869], [2.221, 8.414, 18.721], [4.231, 5.296, 13.042], [2.664, 6.78, 19.632], [2.487, 7.901, 23.445], [4.239, 9.045, 23.868], [0.738, 3.798, 23.871], [9.384, 5.503, 18.181], [7.738, 1.356, 23.818], [4.479, 8.865, 16.597], [4.237, 1.354, 23.813], [2.488, 4.123, 22.055], [9.487, 1.401, 21.862], [5.988, 7.899, 23.441], [9.487, 7.9, 23.442], [7.762, 0.241, 14.397], [8.228, 8.863, 16.262], [6.483, 3.615, 14.092], [8.74, 6.029, 15.455], [4.929, 1.193, 16.009], [4.436, 7.95, 19.985], [6.677, 7.597, 18.216], [0.693, 9.211, 16.582], [5.466, 7.357, 16.731], [9.462, 6.622, 19.833], [6.058, 4.68, 18.443], [1.814, 2.552, 14.464], [8.671, 1.195, 11.574], [6.978, 5.282, 11.858]]}, "structure_after_r2SCAN": {"cell_angstrom": [10.5, 10.5, 29.0], "elements": "Si Si Si Si O Si O O O O O O O O Si O Si O O O O Si Si O Si O Si Si O Si O Si O O Si O O Si Si O Si O O O Si O Si O O O O O O O O Si O O O Si O O O O O O Si O O O Si O O O O Hf Hf Hf O O Hf O Hf O Hf O O Hf O O Hf Hf O O Hf Hf O O Hf Hf O O O O Hf O O Hf O Hf O O Hf O O O O O O O Hf O O O O Hf Hf O O O O O Hf Hf O O O O O O O O Hf Hf Rb O O Rb Rb O O Rb Ga Ga O Rb O Rb", "tags": "10110101010010101001100110010000001010010001110011011111001011010101111012222222211112211112212111111122111221212121221211121121221112221212222211111111111111", "positions_angstrom": [[5.212, 10.019, 11.608], [0.029, 0.477, 6.12], [3.906, 1.994, 11.446], [1.422, 1.079, 9.792], [0.359, 4.674, 5.48], [9.379, 2.528, 10.884], [9.82, 3.483, 7.502], [6.828, 9.792, 11.824], [0.684, 6.24, 7.69], [4.196, 8.837, 12.107], [0.181, 1.954, 5.468], [3.672, 9.9, 7.772], [10.269, 7.606, 9.885], [10.15, 7.222, 5.491], [4.451, 3.924, 9.428], [7.643, 7.976, 5.569], [10.311, 6.192, 9.046], [6.54, 6.491, 7.367], [8.519, 3.264, 5.2], [5.011, 10.237, 10.012], [1.381, 8.404, 11.971], [5.299, 6.483, 8.379], [2.772, 0.63, 7.17], [2.265, 6.124, 18.334], [8.3, 10.147, 11.219], [7.267, 3.893, 7.422], [9.726, 9.904, 8.64], [3.11, 4.868, 11.998], [4.418, 3.445, 7.871], [9.18, 8.419, 5.996], [9.658, 9.838, 5.32], [4.358, 3.107, 6.3], [4.987, 6.878, 5.289], [2.139, 1.494, 8.398], [0.156, 5.019, 11.711], [1.559, 10.446, 6.328], [4.445, 6.927, 18.304], [0.732, 6.16, 6.06], [6.57, 6.749, 5.779], [5.239, 7.958, 8.995], [3.713, 6.039, 5.951], [9.44, 8.628, 7.615], [3.912, 6.239, 7.555], [4.939, 2.615, 10.296], [4.184, 9.181, 9.113], [3.053, 6.492, 11.404], [8.556, 4.02, 8.377], [9.779, 0.637, 7.564], [4.805, 0.92, 12.307], [9.996, 6.463, 12.187], [2.232, 6.563, 5.558], [0.306, 2.146, 10.262], [5.483, 5.24, 9.427], [9.328, 9.073, 11.902], [8.393, 3.129, 9.726], [10.407, 7.912, 11.503], [7.074, 5.351, 5.129], [8.817, 5.601, 8.7], [9.598, 3.769, 11.935], [9.993, 3.36, 5.891], [0.415, 5.13, 10.11], [2.627, 1.094, 10.873], [3.708, 4.437, 5.603], [0.579, 10.175, 9.544], [3.584, 1.677, 6.212], [1.507, 4.747, 12.49], [7.146, 3.866, 5.797], [3.188, 4.401, 10.295], [2.886, 8.632, 9.886], [8.431, 9.998, 9.614], [2.899, 8.049, 11.413], [5.812, 2.971, 5.567], [0.8, 1.124, 20.469], [0.757, 7.152, 24.15], [7.761, 7.152, 24.142], [4.26, 11.033, 22.672], [6.009, 3.198, 23.772], [7.76, 11.035, 22.674], [6.01, 4.668, 22.38], [9.512, 7.197, 22.187], [9.509, 3.197, 23.779], [9.307, 8.785, 19.43], [7.929, 9.774, 18.393], [4.061, 4.353, 16.564], [4.029, 9.885, 18.777], [6.011, 7.196, 22.187], [9.51, 4.668, 22.388], [4.004, 4.828, 18.522], [9.992, 1.789, 15.364], [9.903, 3.476, 19.173], [9.605, 2.696, 16.963], [7.76, 5.783, 22.669], [7.756, 4.345, 24.2], [9.207, 1.061, 18.217], [0.76, 5.785, 22.675], [0.689, 4.993, 18.587], [2.216, 3.786, 19.286], [4.633, 3.008, 19.36], [5.033, 5.166, 15.033], [2.635, 1.976, 19.958], [3.411, 3.155, 12.402], [7.803, 6.173, 20.523], [2.506, 1.948, 22.19], [2.509, 9.921, 22.388], [9.41, 1.772, 20.106], [7.956, 3.748, 17.12], [6.069, 10.924, 18.593], [0.758, 11.035, 22.675], [6.012, 1.945, 22.189], [7.934, 4.633, 18.919], [2.506, 7.199, 22.191], [7.597, 3.062, 20.1], [4.26, 5.784, 22.671], [4.158, 5.835, 20.532], [4.261, 7.15, 24.145], [5.905, 6.851, 15.608], [9.509, 9.92, 22.383], [4.26, 4.343, 24.198], [4.228, 0.725, 20.566], [6.01, 9.917, 22.383], [6.029, 1.765, 20.082], [7.801, 0.56, 20.559], [0.722, 6.302, 20.464], [0.759, 1.903, 24.15], [0.452, 4.186, 16.793], [5.851, 6.999, 19.967], [2.51, 3.197, 23.775], [2.87, 0.985, 18.29], [7.758, 9.594, 24.2], [0.756, 9.595, 24.2], [2.256, 8.946, 19.046], [4.065, 5.326, 13.262], [2.674, 7.322, 19.976], [2.508, 8.448, 23.776], [4.26, 9.592, 24.199], [0.76, 4.345, 24.202], [9.416, 6.045, 18.505], [7.76, 1.902, 24.149], [4.494, 9.401, 16.896], [4.259, 1.901, 24.144], [2.51, 4.67, 22.386], [9.509, 1.948, 22.193], [6.01, 8.446, 23.772], [9.509, 8.446, 23.773], [7.864, 0.536, 14.52], [8.27, 9.414, 16.575], [6.329, 3.953, 14.516], [8.66, 6.666, 15.882], [5.19, 1.796, 16.385], [4.47, 8.495, 20.289], [6.689, 8.114, 18.479], [0.697, 9.784, 17.058], [5.43, 7.859, 17.028], [9.487, 7.163, 20.164], [6.074, 5.215, 18.782], [1.886, 2.998, 14.82], [8.681, 1.214, 11.577], [6.804, 4.743, 12.048]]}, "run_times": ["melt and quench of 2 cells with the learned potential PET-MAD, 64 runs (158 atoms): 2,617 to 5,335 s each on 4 vCPUs (AMD EPYC, Intel Xeon).", "r²SCAN relaxation, 125 runs (158 atoms): 124 to 1,173 s each on 16 vCPUs (AMD EPYC, Intel Xeon).", "HSE06 single point, 4 runs (158 atoms): 615 to 832 s each on 16 vCPUs (Intel Xeon)."]}